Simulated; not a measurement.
{"formula": "Zn3BeTe4", "space_group": "P-43m", "property": "band gap", "method": {"name": "HSE06, without phonons or spin–orbit coupling, but for the values that name the coupling", "program": "dft", "known_error": "In our tests on 150 semiconductors to which it gave 1 to 4 eV, HSE06 missed the measured gap by 0.3 eV on average, and was up to about 1 eV too narrow in ionic ones."}, "notes": ["The change that spin–orbit coupling makes to the gap is from HSE06 made self-consistent with it.", "In our tests on 16 gaps under 4 eV, HSE06 with the coupling was 0.2 eV narrower than measured on average, and it can be 1 eV narrower in an ionic crystal."], "values": {"band_gap_eV": 2.78, "gap_type": "indirect, but nearly direct", "valence_top_at": "Γ", "conduction_bottom_at": "R", "least_direct_gap_eV": 2.81, "least_direct_gap_at": "Γ", "band_gap_with_spin_orbit_eV": 2.47, "gap_type_with_spin_orbit": "indirect", "least_direct_gap_with_spin_orbit_eV": 2.5}, "structure": {"cell": {"a": 5.973}, "sites": [["Zn", "3c", 0, 0.5, 0.5], ["Be", "1a", 0, 0, 0], ["Te", "4e", 0.2393, 0.2393, 0.2393]], "relaxed_in": "r²SCAN+rVV10", "starting_structure": "a calculated one, made by putting other elements into a structure from the Materials Project or the Crystallography Open Database and relaxing it with the learned potential PET-OMat"}, "ground_state": {"method": "r²SCAN+rVV10", "program": "dft", "energy_above_hull_meV_per_atom": 12, "band_gap_eV": 2.29, "band_gap_with_spin_orbit_eV": 2.01, "magnetic_order": "none"}, "run_times": {"this_property": ["HSE06 single point (8 atoms, 54 k-points): 10 s on 16 vCPUs (AMD EPYC).", "HSE06 single point with band energies (8 atoms, 3×3×3 k-mesh, bands at 1 k-point): 12 s on 16 vCPUs (AMD EPYC).", "HSE06+SOC single point with band energies (8 atoms, 3×3×3 k-mesh, bands at 1 k-point): 3.8 min on 16 vCPUs (Intel Xeon).", "Together these used 67 vCPU-minutes."]}}